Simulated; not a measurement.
{"formula": "C14H14CdN4O4", "space_group": "Iba2", "property": "orbital make-up of the electronic states", "method": {"name": "r²SCAN+rVV10, with Löwdin's projections of the states", "program": "our DFT code", "known_error": "In our tests on 61 crystals, our DFT code and VASP agreed within 0.05 eV on a centre and 1 point on a share nine times in ten, but another choice of orbitals often changes a share by 10 to 60% of itself, and typically moves a centre by 0.1 eV, or by 0.3 for an early metal's d and 0.7 for a metal's p."}, "notes": ["Our DFT code projects the states on free atoms' orbitals, made orthogonal by Löwdin's method, and our own script averages over energy, so counts and shares are approximate.", "A shell's centre is the mean energy of the middle 80% of its filled states, over all its element's atoms, and its marks are the means around their 10% and 90% points. Its count includes its share of the bonds, so a formally empty shell has one too.", "In our tests against measurement (in arXiv:1505.05245 and arXiv:2007.11150), r²SCAN put the d states of Zn and Cd 1.6 to 3.2 eV too high.", "Energies are from the valence-band top, and states are counted down to −12 eV, or −17 for Cd 4d. A shell may have gaps between its marks, so its centre is a mean and needn't be a level. Weight in a distant band can pull a mark far out, and the centre too.", "The shares of the highest filled and the lowest empty state are means over any states that are degenerate with them. Those within 0.3 eV can differ, since a flatter band nearby can outweigh that state.", "The rest of the states lies in shells that aren't named, such as most elements' outer s, or in no orbital, as between the atoms. Most metals' empty p shells aren't projected on, so their neighbours' counts and shares take in part of that weight.", "The remaining notes are on the crystal's structure and ground state.", "The gap in r²SCAN+rVV10 is typically 20 to 30% too narrow, by our tests."], "caution": "Some of these results are doubtful; see the notes after them.", "structure": {"cell": {"a": 11.687, "b": 17.653, "c": 6.847}, "sites": [["Cd", "4a", 0, 0, 0.0062], ["C", "8c", 0.0399, 0.2803, 0.0399], ["C", "8c", 0.0537, 0.3578, 0.0378], ["C", "8c", 0.0985, 0.1513, 0.1225], ["C", "8c", 0.122, 0.2328, 0.125], ["C", "8c", 0.1503, 0.3914, 0.1242], ["C", "8c", 0.2206, 0.2656, 0.2042], ["C", "8c", 0.2349, 0.3435, 0.2041], ["O", "8c", 0.0244, 0.1251, 0.0072], ["O", "8c", 0.128, 0.0305, 0.2576], ["N", "8c", 0.1571, 0.1056, 0.2419], ["N", "8c", 0.1601, 0.4686, 0.1359], ["H", "8c", -0.0112, 0.3933, 0.9712], ["H", "8c", 0.0357, 0.2551, 0.476], ["H", "8c", 0.1195, 0.4984, 0.0309], ["H", "8c", 0.1982, 0.1271, 0.3599], ["H", "8c", 0.1875, 0.1318, 0.7638], ["H", "8c", 0.2383, 0.4897, 0.1752], ["H", "8c", 0.2112, 0.2694, 0.7627]], "relaxed_in": "r²SCAN+rVV10", "starting_structure": "a measured one from the Crystallography Open Database"}, "values": {"filled_shells": {"Cd 4d": {"electrons_per_atom": 10.0, "centre_eV": -7.07, "lower_mark_eV": -8.1, "upper_mark_eV": -5.4}, "C 2p": {"electrons_per_atom": 2.7, "centre_eV": -5.42, "lower_mark_eV": -10.1, "upper_mark_eV": -1.4}, "O 2p": {"electrons_per_atom": 4.7, "centre_eV": -4.01, "lower_mark_eV": -8.3, "upper_mark_eV": -1.0}, "N 2p": {"electrons_per_atom": 3.7, "centre_eV": -6.03, "lower_mark_eV": -10.6, "upper_mark_eV": -0.6}, "H 1s": {"electrons_per_atom": 0.6, "centre_eV": -6.99, "lower_mark_eV": -10.9, "upper_mark_eV": -3.7}}, "shares_within_0.3_eV_of_the_valence_band_top_percent": {"C 2p": 37, "N 2p": 37, "O 2p": 22, "Cd 4d": 1, "the rest": 3}, "shares_within_0.3_eV_of_the_conduction_band_bottom_percent": {"C 2p": 68, "N 2p": 13, "O 2p": 9, "H 1s": 1, "the rest": 8}, "shares_of_the_highest_filled_state_percent": {"N 2p": 38, "C 2p": 32, "O 2p": 28, "Cd 4d": 1, "the rest": 2}, "shares_of_the_lowest_empty_state_percent": {"C 2p": 57, "N 2p": 12, "O 2p": 9, "H 1s": 1, "the rest": 21}}, "ground_state": {"method": "r²SCAN+rVV10", "program": "our DFT code", "energy_above_hull_meV_per_atom": 239, "magnetic_order": "none"}, "notes_on_the_results": {"notes": ["What a shell has below the lowest energy that is counted, as in the 2s bands of N, O and F, is left out, so its count can be short. That limit may run through a band here, so the marks and centres of C 2p, N 2p and H 1s may depend on it."]}, "run_times": {"this_property": ["Our DFT code, r²SCAN+rVV10 single point with density of states (74 atoms, 5×5×5 k-mesh, 10×10×10 k-mesh for the density of states): 12 min on 16 vCPUs (AMD EPYC)."]}}